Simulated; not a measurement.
{"series": "Mn_W in monolayer WS₂", "what_changes": "the biaxial strain", "about": "These values are gathered from the members' own records, and the series may have further members that aren't given here. A pair of members is compared in the methods that have both. The methods disagree on it if two put it in opposite orders, each by more than any stated margin, and it's otherwise too close to tell if one is within that margin. Signs are counted likewise. A percentage is null where the mean size is within the margin. Agreement between methods doesn't show that they're right.", "quantities": [{"quantity": "the neutral defect's formation energy, with every element from its own phase, in eV", "methods_and_checks": ["Plane-wave DFT, of single defects or pairs in free-standing monolayers, in cells of 72 to 252 sites at Γ, with no spin–orbit coupling. Each charge's lowest shape and spin was searched for, and charged cells are corrected to a lone defect. HSE06, r²SCAN+rVV10 and rev-vdW-DF2 are relaxed on their own lattices. The screened hybrid, whose exact exchange follows the sheet's screening, is a single point on HSE06's structure. X_Y is X on a site of Y, v a vacancy, ad an adatom and i an interstitial. The levels missed their lab check, by about 15% of the gap against 12 that were measured on substrates, and ordered those no better than chance. HSE06's type of doping was right in 24 of 26 cases. No formation energy was checked against a measurement."], "members": [{"member": "-2%", "note": "Its reservoir is a metal that HSE06 suits poorly.", "HSE06": 2.91, "r²SCAN+rVV10": 1.9, "rev-vdW-DF2": 1.69}, {"member": "0%", "note": "Its reservoir is a metal that HSE06 suits poorly.", "HSE06": 2.8, "r²SCAN+rVV10": 1.98, "rev-vdW-DF2": 1.81}, {"member": "+2%", "note": "Its reservoir is a metal that HSE06 suits poorly.", "HSE06": 2.59, "r²SCAN+rVV10": 1.98, "rev-vdW-DF2": 1.87}, {"member": "+4%", "note": "Its reservoir is a metal that HSE06 suits poorly.", "HSE06": 2.28, "r²SCAN+rVV10": 1.84, "rev-vdW-DF2": 1.92}], "agreement": {"margin": 0.1, "all methods": {"on_each_member's_sign": {"agree": 4, "disagree": 0}, "on_each_pair's_order": {"agree": 0, "disagree": 4, "too_close_to_tell": 2}}, "r²SCAN+rVV10 against HSE06": {"on_each_member's_sign": {"agree": 4, "disagree": 0}, "on_each_pair's_order": {"agree": 2, "disagree": 0, "too_close_to_tell": 4}, "mean_difference": -0.72, "mean_absolute_difference_as_percent_of_the_mean_size": 27.2, "mean_absolute_difference_in_changes_between_members_as_percent_of_their_mean_size": 91.4}, "rev-vdW-DF2 against HSE06": {"on_each_member's_sign": {"agree": 4, "disagree": 0}, "on_each_pair's_order": {"agree": 0, "disagree": 4, "too_close_to_tell": 2}, "mean_difference": -0.822, "mean_absolute_difference_as_percent_of_the_mean_size": 31.1, "mean_absolute_difference_in_changes_between_members_as_percent_of_their_mean_size": 135.7}}}, {"quantity": "the (+1/0) level, in eV above the middle of each method's own gap", "methods_and_checks": ["Plane-wave DFT, of single defects or pairs in free-standing monolayers, in cells of 72 to 252 sites at Γ, with no spin–orbit coupling. Each charge's lowest shape and spin was searched for, and charged cells are corrected to a lone defect. HSE06, r²SCAN+rVV10 and rev-vdW-DF2 are relaxed on their own lattices. The screened hybrid, whose exact exchange follows the sheet's screening, is a single point on HSE06's structure. X_Y is X on a site of Y, v a vacancy, ad an adatom and i an interstitial. The levels missed their lab check, by about 15% of the gap against 12 that were measured on substrates, and ordered those no better than chance. HSE06's type of doping was right in 24 of 26 cases. No formation energy was checked against a measurement."], "members": [{"member": "-2%", "note": "HSE06's gap is 2.55 eV.", "HSE06": -0.64, "screened hybrid": -0.43, "r²SCAN+rVV10": -0.47, "rev-vdW-DF2": -0.27}, {"member": "0%", "note": "HSE06's gap is 2.36 eV.", "HSE06": -0.69, "screened hybrid": -0.49, "r²SCAN+rVV10": -0.5, "rev-vdW-DF2": -0.32}, {"member": "+2%", "note": "HSE06's gap is 1.87 eV.", "HSE06": -0.76, "screened hybrid": -0.57, "r²SCAN+rVV10": -0.5, "rev-vdW-DF2": -0.32}, {"member": "+4%", "note": "HSE06's gap is 1.38 eV.", "HSE06": -0.85, "screened hybrid": -0.68, "r²SCAN+rVV10": -0.58, "rev-vdW-DF2": -0.33}], "agreement": {"margin": 0.1, "all methods": {"on_each_member's_sign": {"agree": 4, "disagree": 0}, "on_each_pair's_order": {"agree": 0, "disagree": 0, "too_close_to_tell": 6}}, "screened hybrid against HSE06": {"on_each_member's_sign": {"agree": 4, "disagree": 0}, "on_each_pair's_order": {"agree": 3, "disagree": 0, "too_close_to_tell": 3}, "mean_difference": 0.193, "mean_absolute_difference_as_percent_of_the_mean_size": 26.2, "mean_absolute_difference_in_changes_between_members_as_percent_of_their_mean_size": 18.6}, "r²SCAN+rVV10 against HSE06": {"on_each_member's_sign": {"agree": 4, "disagree": 0}, "on_each_pair's_order": {"agree": 1, "disagree": 0, "too_close_to_tell": 5}, "mean_difference": 0.223, "mean_absolute_difference_as_percent_of_the_mean_size": 30.3, "mean_absolute_difference_in_changes_between_members_as_percent_of_their_mean_size": 52.9}, "rev-vdW-DF2 against HSE06": {"on_each_member's_sign": {"agree": 4, "disagree": 0}, "on_each_pair's_order": {"agree": 0, "disagree": 0, "too_close_to_tell": 6}, "mean_difference": 0.425, "mean_absolute_difference_as_percent_of_the_mean_size": 57.8, "mean_absolute_difference_in_changes_between_members_as_percent_of_their_mean_size": 74.3}}}, {"quantity": "the (0/-1) level, in eV above the middle of each method's own gap", "methods_and_checks": ["Plane-wave DFT, of single defects or pairs in free-standing monolayers, in cells of 72 to 252 sites at Γ, with no spin–orbit coupling. Each charge's lowest shape and spin was searched for, and charged cells are corrected to a lone defect. HSE06, r²SCAN+rVV10 and rev-vdW-DF2 are relaxed on their own lattices. The screened hybrid, whose exact exchange follows the sheet's screening, is a single point on HSE06's structure. X_Y is X on a site of Y, v a vacancy, ad an adatom and i an interstitial. The levels missed their lab check, by about 15% of the gap against 12 that were measured on substrates, and ordered those no better than chance. HSE06's type of doping was right in 24 of 26 cases. No formation energy was checked against a measurement."], "members": [{"member": "-2%", "note": "HSE06's gap is 2.55 eV.", "HSE06": 0.38, "screened hybrid": 0.42, "r²SCAN+rVV10": 0.53, "rev-vdW-DF2": 0.73}, {"member": "0%", "note": "HSE06's gap is 2.36 eV.", "HSE06": 0.42, "screened hybrid": 0.45, "r²SCAN+rVV10": 0.52, "rev-vdW-DF2": 0.66}, {"member": "+2%", "note": "HSE06's gap is 1.87 eV.", "HSE06": 0.42, "screened hybrid": 0.44, "r²SCAN+rVV10": 0.45, "rev-vdW-DF2": 0.62}, {"member": "+4%", "note": "HSE06's gap is 1.38 eV.", "HSE06": 0.4, "screened hybrid": 0.41, "r²SCAN+rVV10": 0.37, "rev-vdW-DF2": 0.67}], "agreement": {"margin": 0.1, "all methods": {"on_each_member's_sign": {"agree": 4, "disagree": 0}, "on_each_pair's_order": {"agree": 0, "disagree": 0, "too_close_to_tell": 6}}, "screened hybrid against HSE06": {"on_each_member's_sign": {"agree": 4, "disagree": 0}, "on_each_pair's_order": {"agree": 0, "disagree": 0, "too_close_to_tell": 6}, "mean_difference": 0.025, "mean_absolute_difference_as_percent_of_the_mean_size": 6.2, "mean_absolute_difference_in_changes_between_members_as_percent_of_their_mean_size": null}, "r²SCAN+rVV10 against HSE06": {"on_each_member's_sign": {"agree": 4, "disagree": 0}, "on_each_pair's_order": {"agree": 0, "disagree": 0, "too_close_to_tell": 6}, "mean_difference": 0.0625, "mean_absolute_difference_as_percent_of_the_mean_size": 19.1, "mean_absolute_difference_in_changes_between_members_as_percent_of_their_mean_size": null}, "rev-vdW-DF2 against HSE06": {"on_each_member's_sign": {"agree": 4, "disagree": 0}, "on_each_pair's_order": {"agree": 0, "disagree": 0, "too_close_to_tell": 6}, "mean_difference": 0.265, "mean_absolute_difference_as_percent_of_the_mean_size": 65.4, "mean_absolute_difference_in_changes_between_members_as_percent_of_their_mean_size": null}}}]}